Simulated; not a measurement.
{"formula": "NaBC", "space_group": "P-6m2", "property": "refractive index and optical absorption", "method": {"name": "r²SCAN by independent particles, moved to HSE06's gap, without excitons, local fields, phonons or spin–orbit coupling", "program": "dft", "known_error": "In our tests on 54 crystals with direct gaps over 1.2 eV, it missed the refractive index measured below the gap by 3% on average, while Abbe numbers were about a quarter too high, and absorption near the edge was often only half the measured."}, "values": {"refractive_index_at_long_wavelengths": 2.64, "electronic_permittivity": 7.16, "refractive_index_at_589_nm": 3.34, "refractive_index_at_589_nm_by_polarisation": {"across c": 3.97, "along c": 2.1}, "birefringence_at_long_wavelengths": 0.896, "birefringence_at_589_nm": 1.868, "abbe_number": null, "onset_of_direct_absorption_at_1_per_μm_eV": 1.91, "onset_above_band_gap_eV": 0.99, "onset_of_direct_absorption_at_10_per_μm_eV": 2.06, "direct_absorption_at_589_nm_per_μm": 11, "efficiency_of_an_ideal_solar_cell_0.5_μm_thick_by_direct_absorption_percent": 9.4}, "structure": {"cell": {"a": 2.806, "c": 4.164}, "sites": [["Na", "1a", 0, 0, 0], ["B", "1d", "1/3", "2/3", 0.5], ["C", "1f", "2/3", "1/3", 0.5]], "relaxed_in": "r²SCAN", "starting_structure": "a calculated one from the Alexandria database"}, "ground_state": {"method": "r²SCAN", "program": "dft", "energy_above_hull_meV_per_atom": 27, "magnetic_order": "none"}, "notes_on_the_results": {"notes": ["Every transition is moved up by 0.48 eV, which makes the least direct gap 1.80 eV, as in HSE06. The band gap in HSE06 is 0.92 eV, and without phonons nothing is absorbed between the two.", "The transition across r²SCAN's least direct gap, at Γ, is weak: its Kane energy 2|p|²/m is 0.26 eV, as a mean over polarisations (0.39 across c and 0.00 along c). That is summed over the 2 transitions within about 0.03 eV of the lowest. No transition at that point up to 3.0 eV higher has a mean Kane energy of 1 eV.", "Some polarisation reaches 1 per μm at 1.91 eV, and at 4.53 eV all of them do, a spread of 2.63 eV. By axis, it is first reached at 1.91 eV across c and 4.53 eV along c.", "Up to 9 eV, the mean ε₂, smoothed by 0.1 eV, has peaks of 8.9 at 3.8 eV and 5.7 at 7.2 eV.", "Light of 589 nm lies above the direct gap, so the index there is the real part of a complex one, which we haven't tested and which can change fast with the wavelength. The mean index doesn't rise from 656 nm to 486, where it is 3.28 and 3.00, so it has no Abbe number.", "The mean indices, the absorption, its onsets and the efficiency are from n and k averaged over the three principal polarisations, whose permittivities are the eigenvalues of the complex tensor. The electronic permittivity is the mean of those eigenvalues in the static limit, and so needn't be the mean index squared. At 589 nm the three polarisations have indices of 2.10, 3.97 and 3.97, and coefficients 4πk/λ of 0.02, 17 and 17 per μm. Where the polarisations differ much, a real film or powder can be far from their mean, depending on its grains' size and orientation.", "Sunlight (AM1.5G) offers 52.1 mA/cm² above the band gap of 0.92 eV, of which a film 500 nm thick on a mirror, with no reflection at its front, absorbs 17.0 by direct transitions. With only the radiative loss of a perfect absorber with that gap, a film's efficiency would be 9.4%. With so indirect a gap a real film also absorbs with a phonon's help, as silicon does, and could be far more efficient.", "The onsets share the error of HSE06's gap. In our tests on 27 semiconductors to which it gave under 1 eV, HSE06 missed the measured gap by 0.2 eV on average.", "The remaining notes are on the crystal's structure and ground state.", "At its size, the gap in r²SCAN is typically 20 to 40% too narrow, by our tests, and can be under half the real one."]}, "run_times": {"this_property": ["HSE06 single point with band energies (3 atoms, 700 k-points, bands at 6 k-points): 11 s on 16 vCPUs (Intel Xeon).", "r²SCAN single point with independent-particle optics (3 atoms, 700 k-points, 16 bands, k·p interpolation between the k-points): 15 s on 4 vCPUs (Intel Xeon).", "r²SCAN single point with independent-particle optics (3 atoms, 700 k-points, 1 k-point for the optics, 5 empty bands): 4 s on 4 vCPUs (Intel Xeon).", "Together these used 4.2 vCPU-minutes."]}}